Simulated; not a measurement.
{"material": "ScGa3", "structure_type": "space group Pm-3m", "space_group": "Pm-3m (221)", "method": "Plane-wave PAW DFT, on a perfect, fully ordered crystal. r²SCAN, PBEsol and RPBE each relaxed it at 0 K within its space group, and searched its primitive cell for a lower electronic or magnetic state. Each keeps its own lattice. The main method is r²SCAN, whose lattice and moments any further method takes, with no such search. Spin–orbit coupling is left out unless it's named. The linearised Boltzmann equation was solved with harmonic phonons and their couplings from density-functional perturbation theory. It leaves out thermal expansion, anharmonicity, defects, and scattering by other electrons or by spins. A mean resistivity is that of the mean conductivity. A mean free path is the Fermi surface's ρλ over the resistivity, unless it's weighted by the current.", "lab_check": "This method missed its lab check. At room temperature the main method differed from the measured phonon-limited resistivities of 10 compounds by a factor of 1.6 on average (7 too low). Studies of one compound can differ by 70%. It differed from 16 less certain values, most of which include defects' resistance, by a factor of 1.9 on average (15 too low).", "conventional_cell_by_method": {"r²SCAN": {"a_A": 4.0733}, "PBEsol": {"a_A": 4.0476}, "RPBE": {"a_A": 4.1678}}, "primitive_cell_in_r²SCAN": {"vectors_A": [[4.0733, 0.0, 0.0], [0.0, 4.0733, 0.0], [0.0, 0.0, 4.0733]], "fractional_sites": [["Sc", 0.0, 0.0, 0.0], ["Ga", 0.0, 0.5, 0.5], ["Ga", 0.5, 0.0, 0.5], ["Ga", 0.5, 0.5, 0.0]]}, "by_method": {"r²SCAN": {"resistivity_uohm_cm": {"295 K": 12.5, "373 K": 15.9, "673 K": 28.3}, "at_295_K": {"mean_free_path_nm": 7.36, "current_weighted_mean_free_path_nm": 8.3}, "on_the_0_K_Fermi_surface": {"electron_phonon_coupling": 0.593, "transport_coupling": 0.598, "log_mean_phonon_meV": 16.4, "squared_plasma_energy_eV2": 51.3}}, "PBEsol": {"resistivity_uohm_cm": {"295 K": 11.8, "373 K": 15.1, "673 K": 26.8}, "at_295_K": {"mean_free_path_nm": 7.65, "current_weighted_mean_free_path_nm": 8.61}, "on_the_0_K_Fermi_surface": {"electron_phonon_coupling": 0.565, "transport_coupling": 0.566, "log_mean_phonon_meV": 16.8, "squared_plasma_energy_eV2": 49.2}}, "RPBE": {"resistivity_uohm_cm": {"295 K": 14.1, "373 K": 17.9, "673 K": 31.8}, "at_295_K": {"mean_free_path_nm": 6.46, "current_weighted_mean_free_path_nm": 7.22}, "on_the_0_K_Fermi_surface": {"electron_phonon_coupling": 0.64, "transport_coupling": 0.642, "log_mean_phonon_meV": 15.0, "squared_plasma_energy_eV2": 48.1}}}, "mean_resistivity_at_295_K": {"range_across_methods_as_percent_of_their_mean": 18.0, "over_copper's_in_the_same_functional": {"r²SCAN": 7.54, "PBEsol": 7.31, "RPBE": 7.58}}, "convergence_in_r²SCAN_at_295_K": {"meshes": {"electrons": [16, 16, 16], "phonons": [4, 4, 4], "scattering": [16, 16, 16]}, "compared_with": {"electrons": [24, 24, 24], "phonons": [6, 6, 6], "scattering": [24, 24, 24]}, "largest_change_of_the_resistivity_along_an_axis_percent": 0.0}, "run_times": ["r²SCAN relaxation of the crystal, with a search for lower electronic states, in the DFT code (4 atoms): 18 s on 32 vCPUs (AMD EPYC).", "PBEsol relaxation of the crystal, with a search for lower electronic states, in the DFT code (4 atoms): 14 s on 32 vCPUs (AMD EPYC).", "RPBE relaxation of the crystal, with a search for lower electronic states, in the DFT code (4 atoms): 41 s on 32 vCPUs (Intel Xeon).", "r²SCAN phonons and phonon-limited resistivity, in the DFT code, 2 runs (4 atoms): 545 to 1,252 s each on 32 vCPUs (AMD EPYC 9755, Intel Xeon).", "PBEsol phonons and phonon-limited resistivity, in the DFT code, 2 runs (4 atoms): 287 to 557 s each on 32 vCPUs (Intel Xeon).", "RPBE phonons and phonon-limited resistivity, in the DFT code, 2 runs (4 atoms): 314 to 612 s each on 32 vCPUs (AMD EPYC 9755, Intel Xeon).", "r²SCAN phonons and phonon-limited resistivity, in the DFT code (4 atoms): 137 s on one H100."]}